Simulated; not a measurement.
{"formula": "Sr2Ca2Ag15", "space_group": "R-3m", "property": "electric field gradients and quadrupole couplings", "method": {"name": "r²SCAN", "program": "dft", "known_error": "In our tests on 74 crystals, 83 quadrupole couplings of various elements lay typically 10% from the measured ones, and within 25% four times in five, though small ones can be far off."}, "notes": ["The gradients are for atoms at rest. Vzz is the tensor's principal value of largest size. A coupling is the size of eQVzz/h, for the isotope's tabulated quadrupole moment Q (Stone, IAEA, INDC(NDS)-0833, 2021). A site's number counts its element's sites in the structure's order."], "caution": "Some of these results are doubtful; see the notes after them.", "values": {"sites": {"Sr": {"Vzz_1e21_V_per_m2": 2.57, "asymmetry": 0.0, "isotope": "87Sr", "quadrupole_coupling_size_MHz": 19.0, "highest_NQR_line_MHz": 3.16}, "Ca": {"Vzz_1e21_V_per_m2": 3.93, "asymmetry": 0.0, "Vzz_axis": "along c (towards a neighbouring Ca)", "isotope": "43Ca", "quadrupole_coupling_size_MHz": 3.88, "highest_NQR_line_MHz": 0.831}, "Ag1": {"Vzz_1e21_V_per_m2": 14.0, "asymmetry": 0.11}, "Ag2": {"Vzz_1e21_V_per_m2": -6.49, "asymmetry": 0.26}, "Ag3": {"Vzz_1e21_V_per_m2": 8.74, "asymmetry": 0.96}}}, "structure": {"cell": {"a": 9.75, "c": 14.62}, "sites": [["Sr", "6c", 0, 0, 0.3547], ["Ca", "6c", 0, 0, 0.1063], ["Ag", "9d", 0.5, 0, 0.5], ["Ag", "18f", 0.3009, 0, 0], ["Ag", "18h", 0.1636, 0.8364, 0.4848]], "relaxed_in": "r²SCAN", "starting_structure": "a calculated one from the Alexandria database"}, "ground_state": {"method": "r²SCAN", "program": "dft", "energy_above_hull_meV_per_atom": 56, "magnetic_order": "none"}, "notes_on_the_results": {"notes": ["At Sr, Ag1, Ag2 and Ag3, a coarser mesh of k-points may change the gradient by up to a quarter, or by 0.04 × 10²¹ V/m² where it is small.", "Where the asymmetry is near 1, Vzz's sign and axis say little."]}, "run_times": {"this_property": ["r²SCAN single point with electric field gradients, 2 runs (19 atoms): 34 s (200 k-points) and 56 s (9×9×9 k-mesh) on 16 vCPUs (Intel Xeon)."]}}